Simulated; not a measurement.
{"formula": "CuSb3(PO4)6", "space_group": "R3", "property": "band gap and magnetic moments under pressure", "method": {"name": "r²SCAN, from cells of slightly less and more volume with the shape and atoms relaxed, at 0 K", "program": "dft", "known_error": "In our tests of r²SCAN on nine mostly stiff crystals without moments, the gap's dE/d ln V was on average 1.0 eV from the measured one and its dE/dP 7 meV per GPa, though a soft crystal's error per GPa can be many times that, and those tests say nothing of a magnet's slopes."}, "notes": ["The slopes leave out spin–orbit coupling, which can change them.", "The remaining notes are on the crystal's structure and ground state.", "r²SCAN can choose the wrong magnetic order, or give one to a crystal that really has none."], "caution": "The crystal's structure or ground state is in some doubt; see the notes after the results.", "values": {"gap_slope_with_pressure_meV_per_GPa": 35.8, "gap_slope_with_log_volume_eV": -2.64, "least_direct_gap_slope_with_log_volume_eV": -4.2, "log_moment_slope_with_log_volume": 0.02, "hydrostatic_bulk_modulus_GPa": 73.7}, "structure": {"cell": {"a": 8.249, "c": 22.212}, "sites": [["Cu", "3a", 0, 0, -0.0001], ["Sb", "3a", 0, 0, 0.2087], ["Sb", "3a", 0, 0, 0.4937], ["Sb", "3a", 0, 0, 0.7016], ["P", "9b", 0.0036, 0.2839, 0.0983], ["P", "9b", 0.0052, 0.7126, 0.6022], ["O", "9b", 0.0324, 0.2022, 0.4404], ["O", "9b", 0.0849, 0.2223, 0.752], ["O", "9b", 0.0887, 0.2221, 0.0501], ["O", "9b", 0.1347, 0.6661, 0.208], ["O", "9b", 0.1439, 0.4616, 0.8266], ["O", "9b", 0.1657, 0.7001, 0.9292], ["O", "9b", 0.1963, 0.7526, 0.3177], ["O", "9b", 0.2011, 0.7589, 0.6155]], "relaxed_in": "r²SCAN", "starting_structure": "a calculated one from the Alexandria database"}, "ground_state": {"method": "r²SCAN", "program": "dft", "energy_above_hull_meV_per_atom": 0, "band_gap_eV": 1.62, "band_gap_with_spin_orbit_eV": 1.61, "magnetic_order": "ferromagnetic", "kind_of_order_is_decided_in_this_method": false}, "notes_on_the_results": {"notes": ["With 2% less and more volume (steps of 0.02 in ln V), and the shape and atoms relaxed, in the same magnetic order, the pressure changes by +1.52 and −1.43 GPa, which is a bulk modulus of 73.7 GPa. Each 1% of volume changes a by 0.36% and c by 0.29%.", "The r²SCAN gap changes by +49 meV when squeezed and by −57 meV when stretched, so dE/d ln V is −2.64 eV and dE/dP is 35.8 meV per GPa.", "The least direct gap changes by +83 meV when squeezed and by −85 meV when stretched, so its dE/d ln V is −4.20 eV and its dE/dP is 57.0 meV per GPa.", "The integral of the spin density's size, which is 0.06 μB per atom, changes by −0.04% when squeezed and by +0.04% when stretched, so d ln m/d ln V is 0.02. The net moment doesn't change.", "The remaining notes are on the crystal's structure and ground state.", "Learned potentials relaxed some other structures of this formula and put them higher, and DFT didn't calculate them, so one may still be lower.", "The magnetic order is undecided, since the lowest states are too close to rank with confidence. The spins lie 8.2 Å or more apart and hardly couple, so they would be paramagnetic at all but the lowest temperatures.", "Without a U, the gap in r²SCAN of a compound with moments on an open d shell can be several times too narrow."]}, "run_times": {"this_property": ["r²SCAN relaxation in a fixed cell, 5 runs (34 atoms, 98 k-points, spin-polarised): from 48 s (2 steps) to 1.7 min (6 steps) on 16 vCPUs (AMD EPYC), summing to 6.2 min.", "r²SCAN single point with band energies, 3 runs (34 atoms, 98 k-points, spin-polarised): from 37 s (bands at 17 k-points) to 48 s (bands at 33 k-points) on 16 vCPUs (AMD EPYC), summing to 2.1 min.", "Together these used 2.2 vCPU-hours."]}}